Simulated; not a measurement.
{"formula": "Co3VSe2S2", "space_group": "Cmm2", "property": "electronic permittivity and Born charges", "method": {"name": "HSE06 perturbation theory, with the ions held, on the structure from r²SCAN, in its magnetic order and averaged over that order's domains", "program": "dft", "known_error": "In our tests of HSE06 on 15 magnetic insulators, beside four in which it gave no value or didn't finish, the electronic permittivity was typically 6% from the measured one, and no crystal's mean error was much over 10%, except in two compounds of Eu, whose values were 20 and 51% too high."}, "notes": ["The indices and the reflectance, at normal incidence, hold well below the gap and above the vibrations, and the polarisability is by Clausius and Mossotti's relation. A single permittivity is a mean over directions, and the single index and the reflectance follow from the mean electronic permittivity. The principal indices are listed lowest first, and the birefringence is their spread.", "Tensors have x along a and y in the plane of a and b, and a Born tensor is that of the atom at its site's listed position, with a row for each direction of the field. An element's sites are numbered in the structure's order.", "The structure's stability wasn't tested in HSE06.", "The remaining notes are on the crystal's structure and ground state.", "r²SCAN's large moments can open a gap in a chalcogenide or pnictide of Fe, Co or Ni that is really a metal, as FeSe is, though a real gap may also be over twice as wide.", "r²SCAN can choose the wrong magnetic order, or give one to a crystal that really has none.", "r²SCAN puts the magnetic metals Cr, Fe and Co too low in energy beside many of their compounds, so this crystal's energy above the hull may be too high."], "caution": "Some of these results are doubtful; see the notes after them.", "structure": {"cell": {"a": 7.486, "b": 7.789, "c": 5.37}, "sites": [["Co", "2a", 0, 0, 0], ["Co", "4c", 0.25, 0.25, 0.4548], ["V", "2a", 0, 0, 0.5015], ["Se", "4e", 0, 0.253, 0.7416], ["S", "4d", 0.24, 0, 0.2521]], "relaxed_in": "r²SCAN", "starting_structure": "a calculated one from the Open Quantum Materials Database"}, "values": {"electronic_permittivity": 13.3, "refractive_index": 3.65, "principal_refractive_indices": [3.286, 3.299, 4.28], "birefringence": 0.994, "reflectance_below_the_gap": 0.325, "electronic_polarisability_Å3_per_formula_unit": 30.1, "electronic_permittivity_tensor": [[10.9, 0, 0], [0, 18.3, 0], [0, 0, 10.8]], "born_charges_e": [{"site": "Co1", "mean": -0.37, "tensor": [[0.37, 0, 0], [0, 1.0, 0], [0, 0, -2.46]]}, {"site": "Co2", "mean": -0.74, "tensor": [[-0.57, -1.52, 0], [-2.77, -2.15, 0], [0, 0, 0.5]]}, {"site": "V", "mean": 0.13, "tensor": [[0.13, 0, 0], [0, -0.87, 0], [0, 0, 1.13]]}, {"site": "Se", "mean": 0.17, "tensor": [[0.63, 0, 0], [0, -0.14, -1.53], [0, -0.9, 0.03]]}, {"site": "S", "mean": 0.69, "tensor": [[-0.31, 0, 0.73], [0, 2.23, 0], [0.9, 0, 0.13]]}]}, "ground_state": {"method": "r²SCAN", "program": "dft", "energy_above_hull_meV_per_atom": 33, "magnetic_order": "antiferromagnetic"}, "notes_on_the_results": {"notes": ["For one entry of the Born tensor of the site Co2, r²SCAN gives −0.76 e and HSE06 gives −2.77 e. So large a difference is rare in our runs, and either calculation's Born charges may be far off, as may any figure that rests on them.", "Where the gap without exact exchange is narrow or closed, as it is here, HSE06's electronic permittivity can be far off.", "The remaining notes are on the crystal's structure and ground state.", "In its magnetic order, a distortion strains the crystal by up to 0.9% and shifts atoms by up to 0.07 Å, which is averaged out in the structure that is given."]}, "run_times": {"this_property": ["HSE06 single point (16 atoms, 24 k-points, spin-polarised): 45 s on 16 vCPUs (AMD EPYC).", "HSE06 DFPT permittivity and Born charges with their ground state (16 atoms, 24 k-points, further k-points of its own for the field's response, spin-polarised): 7.3 min on 32 vCPUs (AMD EPYC).", "Together these used 4.1 vCPU-hours."]}}